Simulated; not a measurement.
{"title": "A matched pair for the selective deposition of Ru: Ru(cymene)(chd), with no inhibitor, on Cu(111) and on SiOCH", "precursor": "Ru(cymene)(chd) [(1,3-cyclohexadiene)(p-cymene)ruthenium]", "co-reactant": "H₂ [hydrogen]", "series": ["Selective deposition: each precursor, with no inhibitor, on two surfaces. The first is bare Cu(111), and the second is methylated amorphous SiO₂ (a model of SiOCH), with 2.8 Si–CH₃ and 1.4 OH per nm²"], "method": "Plane-wave PAW DFT, on periodic slabs. Learned potentials quenched any glass and proposed the poses and paths, and r²SCAN+rVV10 refined the lowest, so it gives the structures, bond lengths and charges. The other functionals' energies are single points on those structures, with hybrids only where the slab has a gap. A lower pose or path may exist, and only a few sorts of first reaction were searched.", "known_errors": "Such calculations failed our test of whether they predict a measured selectivity. A kinetic rule, which we fixed beforehand, turned their energies into a call of growth on one surface, on the other, or with no selectivity. It was right for 22 of 50 published cases (44%), where always saying “no selectivity” is right for 25. Of the 25 selective cases it got 6 and had 3 backwards, and it called 9 of the other 25 selective. Where all the functionals agreed it was right for 19 of 38. On 24 further cases it got 11, as does that same guess. This tests the slabs, the energies and that rule together, and says nothing of any one energy's accuracy. The simpler comparisons of rates that are given here weren't tested themselves, and neither they nor the methods' agreement should be read as a forecast of whether or where a film grows. Each surface is one small, ideal patch, which is taken to stay as it is. A rate is that of the most reactive site that was found, however scarce, so a face with few such sites can seem as reactive as one with many. Steps, grain boundaries, dirt, later reactions, the precursor's decomposition in the gas and the growth of nuclei are left out, so a ratio of first steps' rates isn't a film's selectivity. This method's transition states missed our check against measurements: r²SCAN+rVV10 put 18 of 19, mostly of small molecules on silicon and metals, lower against the gas than experiments do, and was off by 0.38 eV on average (76% of their mean size, or 3.7 decades in a rate at 250 °C), and rev-vdW-DF2 by 0.30 eV (59%). A second check judged r²SCAN+rVV10's mean errors by pass marks that we fixed beforehand. Its measurements are mostly of small molecules, and its desorptions mostly of weakly bound ones, near 200 K. The 55 free-energy barriers to desorption from metals were 22% off, mostly too high, which passes, but is no better than guessing one value for all (rev-vdW-DF2 was 30% off, mostly too low, and misses). Without Au and Ag r²SCAN+rVV10's error is 32%, which would miss. The 31 on bare oxides and graphite were 18% off, which passes (rev-vdW-DF2 was 29% off, and misses). The 20 prefactors of desorption were 1.5 decades off, mostly too high, which only just passes, but is no better than guessing one value for all. The 16 free-energy barriers to a first reaction on metals were 26% off, mostly too low, which misses (rev-vdW-DF2 was 26% off, mostly too low, and misses). The 14 free-energy barriers to a layer's decomposition on metals were 51% off, mostly too high, which misses, and is no better than guessing one value for all (rev-vdW-DF2 was 50% off, and misses). The worst was four times too high, in a perfect layer that left its fragments no free site, and 3 more layers gave no value. The 10 chances that a precursor reacts at a collision were 4.2 decades off, too high in 8, which misses, and is no better than guessing one value for all (rev-vdW-DF2 was 4.0 decades off, too high in 8, and misses). About half of those references are our estimates from the dose that saturates a face, whereas the calculation is for its best site. The 12 chances that H₂ or CH₄ reacts at a collision with a metal were 1.6 decades off, too high in 12, which passes (rev-vdW-DF2 was 1.0 decades off, too high in 10, and passes). The 43 full layers' densities were 27% off, which misses. On metals the outcome was right for 42 of 43 molecules that react on heating, and 18 of 27 that leave whole, which misses. Another 5 of its slowest cases hadn't ended. No rate was checked for a precursor of Mo, Ru or Hf, on a native oxide, or for any precursor on a layer. The SiOCH slab may not be in its lowest form. ", "definitions": "Energies are electronic ones, in eV, with no zero-point term. A binding energy, a top and a reaction energy count from the surface and the molecule apart, and are negative where they lie lower. A reaction's top is its highest saddle, or what stands in for one, and its products may lie higher still. Its barrier is that top above the whole molecule's bound state, as it's given. No barrier was searched between that state and the gas or a path's start, so the desorption barrier is taken as the binding's size. A reaction's values are those of the site where its path was followed, and its product may lie lower at another. A table of the fastest reaction's rates takes each method's own fastest at each temperature. A star marks what is bound to the surface, and ·H a molecule or ligand that has taken up a hydrogen.", "rates": {"about": "Rates are by transition-state theory, from each named method's energies on r²SCAN+rVV10's structures, with a value for each temperature. The spread is the range of the methods' logarithms. rev-vdW-DF2 and optB88-vdW are close kin, so their agreement shows little. Gases are ideal, with their translation, rigid rotation, symmetry number and spin. Calculated vibrations are r²SCAN+rVV10's harmonic ones, of the whole molecule and of the surface's light atoms that it engages. A small imaginary one counts as real, and any under 50 cm⁻¹ is raised to that. Estimated vibrations come from a rule of ours, which turns a gas's rigid motions into soft vibrations and is fitted to calculated ones, so their prefactors are only typical ones. On 919 calculated states, most of them outside that fit, it misses the free energy's thermal part by 12% on average (about 13-fold in a rate at 280 °C), and by far more with bulky ligands, so it's shifted to match a like calculated state where there is one. Where H₂ meets a precursor's fragment, the estimate for a top or an added product is instead the median of the like calculated ones, which misses those by 7% on average. Every site is taken to cover 0.2 nm², to match the calculated one, to ignore its neighbours and to trap each molecule that strikes it while it's empty. Desorption follows from that by detailed balance. “At once” marks a constant over kT/h, about 10¹³ s⁻¹, where this theory fails and no spread is given. A reaction's rate is how fast an unreacted site is converted for good, if that were its only reaction. A product can fall back until its by-product leaves, or until a further step uses it up, which is assumed to take a second. Only the time that a site spends unreacted is counted, so a rate can exceed that step's. An H atom that splits off an arriving molecule on a metal is assumed not to return. The rate includes the wait for a molecule, so it can't exceed the collisions, and methods that all reach that limit may still differ on the barrier. Tunnelling, other conformers and a weakly bound molecule's free gliding are left out, so the spread isn't the whole error. These are single steps on an ideal face, and not rates of growth.", "celsius": [150, 250, 350], "pressures_Pa": {"precursor": 10, "co-reactant": 100}}, "surfaces": {"Cu(111)": {"is": "bare Cu(111)", "work_function_eV": {"r²SCAN+rVV10": 4.94}}, "SiOCH": {"is": "methylated amorphous SiO₂ (a model of SiOCH), with 2.8 Si–CH₃ and 1.4 OH per nm²", "note": "This is one patch of 1.5 nm² of one glass, whose sites differ from each other and from other patches'. It has strained small rings, and hollows about 5 Å deep. Its methyls are all on top, where a real low-k film also has them inside, and often pores.", "slab's_band_edges_from_the_vacuum_eV": {"r²SCAN+rVV10": {"highest_filled": -7.73, "lowest_empty": -1.43}, "HSE06-D3(BJ)": {"highest_filled": -8.57, "lowest_empty": -1.24}}}}, "precursor_on_the_clean_surfaces": {"Cu(111)": {"cell": "1.48 nm², 108 atoms before the gas, 3×3 k-points and 510 eV", "doubts": ["Some of these results are doubtful; see the notes after them."], "whole_molecule": {"held_by": "no bond or hydrogen bond, going by distances", "shortest_distances_Å": {"its H to the face's Cu": 1.97}, "bader_charge_of_the_bound_molecule_e": 0.03, "binding_energy_eV": {"r²SCAN+rVV10": -1.25, "rev-vdW-DF2": -0.93, "optB88-vdW": -1.14, "spread": "0.32 eV (26%)"}, "vibrations": "calculated", "desorption": {"log10_prefactor_per_second_at_250_C": 17.8, "log10_rate_constant_per_second": {"r²SCAN+rVV10": [3.5, 6.3, 8.1], "rev-vdW-DF2": [7.3, 9.4, 10.7], "optB88-vdW": [4.9, 7.4, 9.0], "spread": [3.8, 3.1, 2.6]}}}, "fastest_reaction_by_r²SCAN+rVV10_at_250_C": {"equation": "Ru(cymene)(chd) → C₁₆H₂₁Ru* + H*, by C–H scission", "doubts": ["Some of these results are doubtful; see the notes after them."], "sort": "scission of one of its C–H bonds", "lengths_at_its_top_Å": {"C–H, parting": 1.81}, "bader_charge_of_the_gas's_atoms_at_its_end_e": -0.47, "barrier_eV": {"r²SCAN+rVV10": 0.98, "rev-vdW-DF2": 1.25, "optB88-vdW": 1.28, "spread": "0.30 eV (31%)"}, "top_eV": {"r²SCAN+rVV10": -0.27, "rev-vdW-DF2": 0.32, "optB88-vdW": 0.14, "spread": "0.59 eV (219%)"}, "reaction_energy_eV": {"r²SCAN+rVV10": -1.39, "rev-vdW-DF2": -0.81, "optB88-vdW": -0.94, "spread": "0.58 eV (42%)"}, "vibrations": "calculated and estimated", "log10_prefactor_per_second_at_250_C": 13.3, "notes_on_the_results": {"doubts": ["By r²SCAN+rVV10 at 250 °C its H could return within a second, so its rate holds only if that H is carried off.", "Its reaction energy is that of a lower form of the product, to which no way was calculated."]}}, "log10_rate_of_the_fastest_reaction_per_site_per_second": {"r²SCAN+rVV10": [3.8, 3.2, 2.7], "rev-vdW-DF2": [-2.0], "optB88-vdW": [3.3, 0.7, -0.6]}, "other_reactions": [{"equation": "Ru(cymene)(chd) → Ru(chd)* + cymene*", "doubts": ["Some of these results are doubtful; see the notes after them."], "r²SCAN+rVV10": {"top_eV": -0.55, "reaction_energy_eV": -1.54}, "notes_on_the_results": {"doubts": ["At 250 °C its product mostly falls back.", "Its reaction energy is that of a lower form of the product, to which no way was calculated."]}}], "notes_on_the_results": {"doubts": ["The lowest pose, at -1.26 eV in r²SCAN+rVV10, has one of the molecule's own bonds open. It isn't taken as the bound molecule, as a reaction's path opens such a bond on its way. That can be easy, and a molecule that settles in that pose is held more firmly, and may face higher barriers, than is given."]}}, "SiOCH": {"cell": "1.45 nm², 109 atoms before the gas, 1×1 k-points and 540 eV", "doubts": ["Some of these results are doubtful; see the notes after them."], "whole_molecule": {"held_by": "no bond or hydrogen bond, going by distances", "shortest_distances_Å": {"its Ru to the face's H": 2.81}, "bader_charge_of_the_bound_molecule_e": 0.04, "binding_energy_eV": {"r²SCAN+rVV10": -0.93, "rev-vdW-DF2": -0.79, "optB88-vdW": -1.23, "HSE06-D3(BJ)": -1.02, "ωB97M-V": -1.08, "spread": "0.44 eV (47%)"}, "vibrations": "calculated", "desorption": {"log10_prefactor_per_second_at_250_C": 19.1, "log10_rate_constant_per_second": {"r²SCAN+rVV10": [9.4, 11.3, 12.5], "rev-vdW-DF2": [11.0, 12.6, "at once"], "optB88-vdW": [5.9, 8.4, 10.1], "HSE06-D3(BJ)": [8.3, 10.4, 11.8], "ωB97M-V": [7.6, 9.8, 11.3], "spread": [5.1, 4.2, null]}}}, "fastest_reaction_by_r²SCAN+rVV10_at_250_C": {"equation": "O–H* + Ru(cymene)(chd) → O–Ru(cymene)(chd·H)*", "doubts": ["Some of these results are doubtful; see the notes after them."], "sort": "addition of the face's O–H to its chd ligand and its Ru", "lengths_at_its_top_Å": {"O–H, parting": 1.87, "H–C, forming": 1.14, "Ru–O, forming": 2.92}, "bader_charge_of_the_gas's_atoms_at_its_end_e": 0.72, "barrier_eV": {"r²SCAN+rVV10": 0.94, "rev-vdW-DF2": 0.92, "optB88-vdW": 0.94, "HSE06-D3(BJ)": 1.03, "ωB97M-V": 0.98, "spread": "0.11 eV (12%)"}, "top_eV": {"r²SCAN+rVV10": 0.0, "rev-vdW-DF2": 0.12, "optB88-vdW": -0.28, "HSE06-D3(BJ)": 0.0, "ωB97M-V": -0.1, "spread": "0.40 eV"}, "reaction_energy_eV": {"r²SCAN+rVV10": -0.7, "rev-vdW-DF2": -0.5, "optB88-vdW": -0.96, "ωB97M-V": -0.8}, "vibrations": "calculated", "log10_prefactor_per_second_at_250_C": 12.0, "notes_on_the_results": {"doubts": ["By r²SCAN+rVV10 at 250 °C its product mostly falls back, so its rate rests on the assumed further step, and would be higher if that is quicker."]}}, "log10_rate_of_the_fastest_reaction_per_site_per_second": {"r²SCAN+rVV10": [-9.6, -10.9, -11.7], "rev-vdW-DF2": [-12.0, -12.8, -13.4], "optB88-vdW": [-6.5, -8.4, -9.7], "HSE06-D3(BJ)": [-10.2, -11.4, -12.2], "ωB97M-V": [-8.4, -9.9, -10.9], "spread": [5.5, 4.4, 3.7]}, "other_reactions": [{"equation": "O–H* + Ru(cymene)(chd) → O–Ru(chd)(cymene·H)*", "r²SCAN+rVV10": {"top_eV": 0.72, "reaction_energy_eV": -0.23}, "notes_on_the_results": {"doubts": ["At 250 °C its product mostly falls back.", "A path with a saddle 0.11 eV lower was passed over, for its poorer product or its other stages."]}}, {"equation": "Ru(cymene)(chd) → Ru(cymene)* + chd", "doubts": ["Some of these results are doubtful; see the notes after them."], "r²SCAN+rVV10": {"reaction_energy_with_the_by_product_in_the_gas_eV": 3.01}, "notes_on_the_results": {"doubts": ["Its saddle is that of one stage of the reaction, and wasn't joined to the reactants and the product, so a higher one may lie on the way."]}}], "notes_on_the_results": {"doubts": ["D3's coefficients for Ru switch near these structures, by a step of about 0.13 eV for each such atom, so HSE06-D3(BJ)'s values are less sure."]}}}, "co_reactant_on_the_clean_surface": {"Cu(111)": {"cell": "0.88 nm², 64 atoms before the gas, 4×4 k-points and 510 eV", "whole_molecule": {"held_by": "no bond or hydrogen bond, going by distances", "shortest_distances_Å": {"its H to the face's Cu": 2.99}, "bader_charge_of_the_bound_molecule_e": -0.01, "binding_energy_eV": {"r²SCAN+rVV10": -0.04, "rev-vdW-DF2": -0.04, "optB88-vdW": -0.06, "spread": "0.02 eV"}, "vibrations": "calculated", "desorption": {"log10_prefactor_per_second_at_250_C": 11.4, "log10_rate_constant_per_second": {"r²SCAN+rVV10": [11.9, 11.8, 11.7], "rev-vdW-DF2": [12.0, 11.9, 11.8], "optB88-vdW": [11.8, 11.7, 11.6], "spread": [0.2, 0.2, 0.2]}}}, "fastest_reaction_by_r²SCAN+rVV10_at_250_C": {"equation": "H₂ → H* + H*", "doubts": ["Some of these results are doubtful; see the notes after them."], "sort": "scission of its H–H bond", "lengths_at_its_top_Å": {"H–H, parting": 0.91}, "bader_charge_of_the_gas's_atoms_at_its_end_e": -0.6, "barrier_eV": {"r²SCAN+rVV10": 0.37, "rev-vdW-DF2": 0.57, "optB88-vdW": 0.68, "spread": "0.31 eV (84%)"}, "top_eV": {"r²SCAN+rVV10": 0.33, "rev-vdW-DF2": 0.53, "optB88-vdW": 0.62, "spread": "0.29 eV (88%)"}, "reaction_energy_eV": {"rev-vdW-DF2": -0.38, "optB88-vdW": -0.28}, "vibrations": "calculated", "log10_prefactor_per_second_at_250_C": 9.6, "notes_on_the_results": {"doubts": ["By r²SCAN+rVV10 at 250 °C its H could return within a second, so its rate holds only if that H is carried off.", "Its reaction energy is that of a lower form of the product, to which no way was calculated."]}}, "log10_rate_of_the_fastest_reaction_per_site_per_second": {"r²SCAN+rVV10": [0.7, 1.4, 1.8], "rev-vdW-DF2": [-1.7, -0.6, 0.2], "optB88-vdW": [-2.8, -1.5, -0.6], "spread": [3.5, 2.9, 2.4]}}}, "co_reactant_on_what_the_precursor_leaves_at_250_C": {"SiOCH": {"the_fragment": "It's the product of O–H* + Ru(cymene)(chd) → O–Ru(cymene)(chd·H)*. The fragment is taken as given. By r²SCAN+rVV10 at 250 °C and 10 Pa it forms at 10^-4.1 s⁻¹ for each site, and falls back at 10^6.8 s⁻¹. ·H₂ marks a ligand that has taken up two hydrogens. An atom that is called the face's may be the fragment's.", "cell": "1.45 nm², 148 atoms before the gas, 1×1 k-points and 540 eV", "whole_molecule": {"held_by": "no bond or hydrogen bond, going by distances", "shortest_distances_Å": {"its H to the face's H": 2.38}, "bader_charge_of_the_bound_molecule_e": 0.0, "binding_energy_eV": {"r²SCAN+rVV10": -0.08, "rev-vdW-DF2": -0.08, "optB88-vdW": -0.11, "HSE06-D3(BJ)": -0.09, "ωB97M-V": -0.1, "spread": "0.03 eV"}, "vibrations": "calculated", "desorption": {"log10_prefactor_per_second_at_250_C": 12.9, "log10_rate_constant_per_second": {"r²SCAN+rVV10": ["at once", 13.0, 13.0], "rev-vdW-DF2": ["at once", 13.0, 13.0], "optB88-vdW": [12.6, 12.7, 12.7], "HSE06-D3(BJ)": [12.8, 12.9, 12.9], "ωB97M-V": [12.8, 12.8, 12.8], "spread": [null, 0.3, 0.3]}}}, "fastest_reaction_by_r²SCAN+rVV10_at_250_C": {"equation": "Ru(cymene)(chd·H)* + H₂ → RuH(cymene)* + chd·H₂", "doubts": ["Some of these results are doubtful; see the notes after them."], "sort": "transfer of its hydrogen to the fragment's chd·H", "lengths_at_its_top_Å": {"H–H, parting": 1.06, "H–C, forming": 1.63, "Ru–H, forming": 1.65}, "barrier_eV": {"rev-vdW-DF2": 0.72, "optB88-vdW": 0.74, "HSE06-D3(BJ)": 0.58, "ωB97M-V": 0.8}, "reaction_energy_with_the_by_product_in_the_gas_eV": {"r²SCAN+rVV10": 0.48, "rev-vdW-DF2": 0.42, "optB88-vdW": 0.55, "HSE06-D3(BJ)": 0.29, "ωB97M-V": 0.43, "spread": "0.26 eV (54%)"}, "desorption_barrier_of_the_by_product_eV": {"r²SCAN+rVV10": 0.46, "rev-vdW-DF2": 0.38, "optB88-vdW": 0.59, "HSE06-D3(BJ)": 0.47, "ωB97M-V": 0.52, "spread": "0.21 eV (46%)"}, "vibrations": "calculated", "log10_prefactor_per_second_at_250_C": 11.6, "notes_on_the_results": {"doubts": ["A stretch of its way has no located saddle, and a higher one may lie there."]}}, "log10_rate_of_the_fastest_reaction_per_site_per_second": {"r²SCAN+rVV10": [-0.8], "rev-vdW-DF2": [-3.3, -1.7, -0.7], "optB88-vdW": [-3.2, -1.7, -0.6], "HSE06-D3(BJ)": [-1.5, -0.3, 0.5], "ωB97M-V": [-4.0, -2.4, -1.2]}, "other_reactions": [{"equation": "Ru(cymene)(chd·H)* + H₂ → RuH(cymene)(chd·H)* + H*, with that H on an atom that held the fragment", "notes_on_the_results": {"doubts": ["At its path's end the fragment's metal has lost its last bond to the face, which the equation doesn't show."]}}, {"equation": "Ru(cymene)(chd·H)* + H₂ → Ru(chd·H)(H₂)* + cymene, with further changes of bonds", "r²SCAN+rVV10": {"reaction_energy_with_the_by_product_in_the_gas_eV": 1.29}, "notes_on_the_results": {"doubts": ["Bonds other than its own changed too, and the energies include that."]}}]}}, "comparison": {"about": "These are calculated steps on ideal slabs, and no forecast of whether or where a film grows, even where the methods agree. A rule that we built on such steps called 22 of 50 published cases of selective deposition rightly (44%), where always saying “no selectivity” gets 25. What follows comes from the same states as the rates above. The precursor's uptake is how often an empty site gains it for at least a second. Where the bound molecule stays that long, every collision is assumed to count, less any that a calculated saddle before that state turns back. Otherwise it's the collisions times the chance of its likeliest reaction that leaves its central atom there. It has a range where a product can fall back or carry that atom off, or where the whole molecule, if it ignored its neighbours, would fill most sites but leaves within a second, as the further step that uses that state up takes a second or no time. Where r²SCAN+rVV10 has a by-product leave within that second, its calculated exit is the further step, and gives no range.", "log10_of_the_precursor's_uptake_on_Cu(111)_over_that_on_SiOCH": {"r²SCAN+rVV10": ["8.3 to 13.7", "7.3 to 14.1", "6.6 to 14.4"], "rev-vdW-DF2": ["4.8 to 12.2", "2.9 to 12.7", "2.8 to 13.1"], "optB88-vdW": ["4.2 to 9.9", "2.0 to 11.1", "1.0 to 11.8"], "spread": [4.1, 5.3, 5.6]}, "at_250_C": "By r²SCAN+rVV10, on Cu(111) the precursor is taken up by reacting (Ru(cymene)(chd) → C₁₆H₂₁Ru* + H*, by C–H scission), at about 10^3 s⁻¹. On Cu(111) that holds only if the H that it loses doesn't return. On SiOCH the precursor is taken up by reacting (O–H* + Ru(cymene)(chd) → O–Ru(cymene)(chd·H)*), at under 10^-10 s⁻¹, or at about 10^-4 s⁻¹ if that product, which can fall back, is used up at once. On SiOCH that reaction may have an easier way than the one that is given, so the rate may be too low. Its calculated uptake is at least tenfold faster on Cu(111) by all 3 methods."}, "run_times": {"about": "Measured hours of all the calculations that this pair draws on, most of which other records share. A card is a GPU.", "programs": ["dft", "dft", "PET-MAD-S 1.6.0", "dft-python", "simple-dftd3 1.7"], "r²SCAN+rVV10": {"core_hours": 4195.99, "card_hours": 0.68}, "rev-vdW-DF2": {"core_hours": 127.15}, "optB88-vdW": {"core_hours": 125.8}, "HSE06-D3(BJ)": {"core_hours": 37.4, "card_hours": 0.05}, "ωB97M-V": {"core_hours": 172.05, "card_hours": 0.11}, "searches, and other runs": {"core_hours": 550.09, "card_hours": 0.25}}}